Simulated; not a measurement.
{"formula": "V2Cl3F", "space_group": "C2/m", "property": "refractive index and optical absorption", "method": {"name": "r²SCAN+U+rVV10 by independent particles, moved to HSE06's gap, without excitons, local fields, phonons or spin–orbit coupling", "program": "dft", "known_error": "We have no test on magnets, and in our tests on 54 other crystals with direct gaps over 1.2 eV, it missed the refractive index measured below the gap by 3% on average."}, "notes": ["In a magnet one shift for all transitions is crude, and those within an ion's own shell, which colour many such crystals, are missing. Local fields would lower the index and the absorption most for light polarised perpendicular to its layers. In our tests on four layered semiconductors, that index less the one within the layers was 0.2 to 0.6 too high, so a large birefringence may be half the real one, and a small one many times too small or of the wrong sign.", "The onsets share the error of HSE06's gap. In our tests on 44 magnetic insulators of 3d metals, HSE06 missed the measured gap, mostly an edge of absorption, by 0.7 eV on average, and was usually too wide.", "Coordinates of k are in the reciprocal axes of the conventional cell.", "The remaining notes are on the crystal's structure and ground state.", "A non-collinear magnetic order, of which none was calculated, may be lower.", "In our tests on five chlorides and bromides, the gap in r²SCAN with a U was up to 1.5 eV too narrow. We have tested no fluoride, whose gap may be several eV too narrow.", "r²SCAN+U+rVV10 can choose the wrong magnetic order, or give one to a crystal that really has none."], "structure": {"cell": {"a": 15.63, "b": 3.519, "c": 11.586, "beta": 127.32}, "sites": [["V", "4i", 0.2303, 0, 0.1116], ["V", "4i", 0.2685, 0, 0.6419], ["Cl", "4i", 0.1097, 0, 0.1838], ["Cl", "4i", 0.3594, 0, 0.524], ["Cl", "4i", 0.3714, 0, 0.0776], ["F", "4i", 0.2043, 0, 0.7553]], "relaxed_in": "r²SCAN+U+rVV10 (U = 1 eV on V)", "starting_structure": "a calculated one from the Alexandria database"}, "values": {"refractive_index_at_long_wavelengths": 1.76, "electronic_permittivity": 3.11, "refractive_index_at_589_nm": 1.79, "refractive_index_at_589_nm_by_polarisation": {"nearly perpendicular to the bc plane": 1.76, "along b": 1.8, "at 3° from c": 1.81}, "birefringence_at_long_wavelengths": 0.051, "birefringence_at_589_nm": 0.058, "abbe_number": 39, "onset_of_direct_absorption_at_1_per_μm_eV": 4.4, "onset_above_band_gap_eV": 0.16, "onset_of_direct_absorption_at_10_per_μm_eV": 5.56, "direct_absorption_at_589_nm_per_μm": 0, "efficiency_of_an_ideal_solar_cell_0.5_μm_thick_by_direct_absorption_percent": 0.0}, "ground_state": {"method": "r²SCAN+U+rVV10", "program": "dft", "energy_above_hull_meV_per_atom": 52, "magnetic_order": "antiferromagnetic"}, "notes_on_the_results": {"notes": ["Every transition is moved up by 1.08 eV, which makes the least direct gap 4.27 eV, as in HSE06. The band gap in HSE06 is 4.24 eV, and without phonons nothing is absorbed between the two.", "The transition across r²SCAN+U+rVV10's least direct gap, at a point near k = (0.6, 0, −0.13), is weak: its Kane energy 2|p|²/m is 0.02 eV, as a mean over polarisations. No transition at that point up to 3.0 eV higher has a mean Kane energy of 1 eV.", "Some polarisation reaches 1 per μm at 4.38 eV, and at 4.49 eV all of them do, a spread of 0.11 eV. The first polarisation lies at 20° from a and the last along b, 90° apart. In between, the strongest absorption falls back to 1.7 per μm, at 4.47 eV.", "Up to 11 eV, the mean ε₂, smoothed by 0.1 eV, has peaks of 0.34 at 4.8 eV, 1.9 at 5.8 eV and 4.8 at 9.2 eV."]}, "run_times": {"this_property": ["HSE06 single point with band energies (12 atoms, 24 k-points, bands at 3 k-points, spin-polarised): 41 s on 16 vCPUs (Intel Xeon).", "r²SCAN+U+rVV10 single point with independent-particle optics (12 atoms, 192 k-points, 123 bands, k·p interpolation between the k-points, spin-polarised): 2.4 min on 16 vCPUs (Intel Xeon).", "r²SCAN+U+rVV10 single point with independent-particle optics (12 atoms, 192 k-points, 1 k-point for the optics, 43 empty bands, spin-polarised): 87 s on 16 vCPUs (Intel Xeon).", "Together these used 73 vCPU-minutes."]}}